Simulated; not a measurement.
{"formula": "Sc6PS4", "space_group": "Cmcm", "property": "electric field gradients and quadrupole couplings", "method": {"name": "r²SCAN", "program": "dft", "known_error": "In our tests on 74 crystals, 83 quadrupole couplings of various elements lay typically 10% from the measured ones, and within 25% four times in five, though small ones can be far off."}, "notes": ["The gradients are for atoms at rest. Vzz is the tensor's principal value of largest size. A coupling is the size of eQVzz/h, for the isotope's tabulated quadrupole moment Q (Stone, IAEA, INDC(NDS)-0833, 2021). A site's number counts its element's sites in the structure's order."], "caution": "Some of these results are doubtful; see the notes after them.", "structure": {"cell": {"a": 3.647, "b": 11.981, "c": 18.332}, "sites": [["Sc", "4a", 0, 0, 0], ["Sc", "4c", 0, 0.1719, 0.25], ["Sc", "8f", 0, 0.2709, 0.5964], ["Sc", "8f", 0, 0.4451, 0.1667], ["P", "4c", 0, 0.8274, 0.25], ["S", "8f", 0, 0.0846, 0.1269], ["S", "8f", 0, 0.3584, 0.0394]], "relaxed_in": "r²SCAN", "starting_structure": "a calculated one from the Alexandria database"}, "values": {"sites": {"Sc1": {"Vzz_1e21_V_per_m2": -1.18, "asymmetry": 0.03, "Vzz_axis": "towards a neighbouring S", "isotope": "45Sc", "quadrupole_coupling_size_MHz": 6.28, "highest_NQR_line_MHz": 1.35}, "Sc2": {"Vzz_1e21_V_per_m2": 0.49, "asymmetry": 0.58, "Vzz_axis": "along b", "isotope": "45Sc", "quadrupole_coupling_size_MHz": 2.59, "highest_NQR_line_MHz": 0.535}, "Sc3": {"Vzz_1e21_V_per_m2": 1.46, "asymmetry": 0.06, "Vzz_axis": "towards a neighbouring S", "isotope": "45Sc", "quadrupole_coupling_size_MHz": 7.78, "highest_NQR_line_MHz": 1.67}, "Sc4": {"Vzz_1e21_V_per_m2": -0.71, "asymmetry": 0.47, "Vzz_axis": "at 17° to its shortest bond (to S)", "isotope": "45Sc", "quadrupole_coupling_size_MHz": 3.76, "highest_NQR_line_MHz": 0.787}, "P": {"Vzz_1e21_V_per_m2": 4.1, "asymmetry": 0.56}, "S1": {"Vzz_1e21_V_per_m2": -1.1, "asymmetry": 0.38, "isotope": "33S", "quadrupole_coupling_size_MHz": 1.85, "highest_NQR_line_MHz": 0.948}, "S2": {"Vzz_1e21_V_per_m2": 0.87, "asymmetry": 0.6, "isotope": "33S", "quadrupole_coupling_size_MHz": 1.46, "highest_NQR_line_MHz": 0.774}}}, "ground_state": {"method": "r²SCAN", "program": "dft", "energy_above_hull_meV_per_atom": 30, "magnetic_order": "none"}, "notes_on_the_results": {"notes": ["At P, S1 and S2, a coarser mesh of k-points may change the gradient by up to a quarter, or by 0.04 × 10²¹ V/m² where it is small."]}, "run_times": {"this_property": ["r²SCAN single point with electric field gradients, 2 runs (22 atoms): 11 s (216 k-points) and 31 s (540 k-points) on 16 vCPUs (AMD EPYC)."]}}